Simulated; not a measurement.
{"formula": "Cs3CeU2S6", "space_group": "C2/m", "property": "magnetic ground state among collinear orders", "method": {"name": "r²SCAN+rVV10", "program": "dft", "known_error": "On compounds of Ce, Yb and the actinides in our tests, it told rightly whether a magnet has a net moment or is an antiferromagnet in 29 of 41, and gave moments to 30 of 43 that have no magnetic order. Its competing phases and elements may have used any of our builds. Put on one zero, their energies agreed within 0.13 meV per atom in nine of ten, but about one magnetic run in fifty ended in another state."}, "notes": ["The moments are spins alone, and a site's is that within a sphere whose radius is about 0.4 of its atom's shortest bond.", "The values with spin–orbit coupling rest on a further run, with no atom moved and the spins started along c. All the others leave it out. A small change in Ce's spin doesn't show that the coupling matters little.", "r²SCAN leaves the 4f electron of trivalent Ce at the Fermi level, which can make an insulator a metal. A partly filled 4f shell has several states in r²SCAN, and a calculation can end in one that is up to 0.1 eV per atom above the lowest.", "A partly filled 5f shell has several states in r²SCAN, and a calculation can end in one that is up to 0.1 eV per atom above the lowest, with another gap and another ranking of the magnetic orders.", "The moments on uranium are the spins alone, without the orbital moment, which opposes the spin and is usually as large or larger. The real moments on uranium, and their order, may be quite different, or they may vanish.", "The fillings of the 5f orbitals in these states weren't compared, so some of the difference between them may not be a coupling of the spins.", "r²SCAN puts the filled 5f levels of uranium too high and the empty ones too low, so the real gap may be much wider than r²SCAN's.", "With spin–orbit coupling a gap in r²SCAN+rVV10 is usually too narrow, so it needn't be nearer the real one than the gap without.", "The moment on Ce is the spin alone, without the orbital moment, which opposes the spin and is usually larger."], "caution": "Some of these results are doubtful; see the notes after them.", "values": {"magnetic_order": "antiferromagnetic", "kind_of_order_is_decided_in_this_method": true, "net_moment_μB_per_formula_unit": 0.0, "site_moments_μB": {"Ce": [1.02, -1.02], "U": [2.56, -2.56]}, "with_spin_orbit": {"sizes_of_spin_moments_μB": {"Ce": 1.02, "U": 2.41}}, "without_it_on_the_same_k_points": {"sizes_of_spin_moments_μB": {"Ce": 1.02, "U": 2.56}}, "list_of_orders": [{"order": "parallel spins with another filling of the orbitals", "energy_meV_per_magnetic_atom": -44}, {"order": "the ground state's order (spins opposed in all of the U–U pairs at 4.17 Å, none at 4.19 Å, all of the Ce–Ce pairs at 8.41 Å, all of the Ce–U pairs at 4.17 Å and none at 4.19 Å)", "energy_meV_per_magnetic_atom": -35}, {"order": "spins opposed in all of the U–U pairs at 4.17 Å, none at 4.19 Å, none of the Ce–Ce pairs at 8.41 Å, all of the Ce–U pairs at 4.17 Å and none at 4.19 Å", "energy_meV_per_magnetic_atom": -34}, {"order": "Ce opposed to U (spins opposed in none of the U–U pairs at 4.17 Å, none at 4.19 Å, none of the Ce–Ce pairs at 8.41 Å, all of the Ce–U pairs at 4.17 Å and all at 4.19 Å)", "energy_meV_per_magnetic_atom": -16.7}, {"order": "parallel spins", "energy_meV_per_magnetic_atom": 0}]}, "structure": {"cell": {"a": 7.275, "b": 12.597, "c": 8.421, "beta": 106.73}, "sites": [["Cs", "2a", 0, 0, 0], ["Cs", "4g", 0, 0.3349, 0], ["Ce", "2d", 0, 0.5, 0.5], ["U", "4h", 0, 0.1665, 0.5], ["S", "4i", 0.225, 0, 0.6874], ["S", "8j", 0.2314, 0.3312, 0.6878]], "relaxed_in": "r²SCAN+rVV10", "starting_structure": "a calculated one from the Alexandria database"}, "ground_state": {"method": "r²SCAN+rVV10", "program": "dft", "energy_above_hull_meV_per_atom": 6}, "notes_on_the_results": {"notes": ["By their coarse meshes of k-points, the list's energies can be several meV off.", "U spins are opposed in 2/3 of the U–U pairs at 4.20 Å. Ce spins are opposed in 2/3 of the Ce–Ce pairs at 7.27 Å and in all at 8.42 Å.", "This is the lowest state found from 15 collinear starts. The list's distances and energies, per Ce or U atom, are from rougher runs with fewer k-points, on the structure relaxed from parallel spins. With the two compared states relaxed and with the full k-points, this state lies 38 meV per Ce or U atom below the state that is the list's zero. The list leaves out further states, from −32 up."]}}